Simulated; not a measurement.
{"formula": "Ca5Zn3", "space_group": "I4/mcm", "property": "shifts of the vibrations at Γ with pressure", "method": {"name": "harmonic modes at Γ, from force constants by displacements in r²SCAN, in cells with 2% less and more volume, with the shape and atoms relaxed, in the same magnetic order", "program": "The DFT code, with our own scripts for the modes and their slopes", "known_error": "In our only test on a metal, Sb, the slope was nearly twice the measured one, while in 14 insulators without moments, half of 62 measured slopes, all under 10 cm⁻¹ per GPa, were met within 0.4."}, "notes": ["A Grüneisen parameter is −d ln ν/d ln V, and a slope is that times the frequency over the bulk modulus, both at zero pressure and 0 K.", "In our tests, two codes' Grüneisen parameters differed by up to 0.15 for lines above 170 cm⁻¹, and mostly by up to 0.4 for those from 90 to 150, and none under 90 was compared. For a line near 90 cm⁻¹ that pressure softens fast, they were −5.9 and −4.4.", "In our tests on 20 non-magnetic metals in r²SCAN, 1.5 times the k-points along each axis changed the highest line's Grüneisen parameter by 3% or less in 18, and by 10 and 14% in the other two.", "The k-points can move a metal's low modes far: in our tests a denser mesh raised one by half in one metal, and made a large imaginary one real in another.", "Wavevectors q are in the reciprocal axes of the conventional cell."], "caution": "Some of these results are doubtful; see the notes after them.", "structure": {"cell": {"a": 7.784, "c": 15.521}, "sites": [["Ca", "4c", 0, 0, 0], ["Ca", "16l", 0.1735, 0.6735, 0.1471], ["Zn", "4a", 0, 0, 0.25], ["Zn", "8h", 0.3868, 0.8868, 0]], "relaxed_in": "r²SCAN", "starting_structure": "a calculated one from the Materials Project"}, "values": {"highest_mode_slope_cm-1_per_GPa": 9.4, "highest_mode_gruneisen_parameter": 1.5, "least_gruneisen_parameter_of_modes_from_50_cm-1": 0.7, "modes": [{"frequency_cm-1": 60, "symmetry": "A1u", "allowed_in": "neither Raman nor infrared", "gruneisen_parameter": 0.9, "slope_cm-1_per_GPa": 1.9, "kinetic_energy_and_motion": "Ca 100%"}, {"frequency_cm-1": 62, "symmetry": "A2g", "allowed_in": "neither Raman nor infrared", "gruneisen_parameter": 1.5, "slope_cm-1_per_GPa": 3.2, "kinetic_energy_and_motion": "Zn 95%"}, {"frequency_cm-1": 64, "symmetry": "A2u", "allowed_in": "infrared", "gruneisen_parameter": 2.3, "slope_cm-1_per_GPa": 5.1, "kinetic_energy_and_motion": "Zn 69%, Ca 31%"}, {"frequency_cm-1": 73, "symmetry": "Eu", "allowed_in": "infrared", "gruneisen_parameter": 0.7, "slope_cm-1_per_GPa": 1.8, "kinetic_energy_and_motion": "Zn 93%"}, {"frequency_cm-1": 77, "symmetry": "B1u", "allowed_in": "neither Raman nor infrared", "gruneisen_parameter": 0.7, "slope_cm-1_per_GPa": 1.8, "kinetic_energy_and_motion": "Zn 84%, Ca 16%"}, {"frequency_cm-1": 81, "symmetry": "Eg", "allowed_in": "Raman", "gruneisen_parameter": 1.0, "slope_cm-1_per_GPa": 2.9, "kinetic_energy_and_motion": "Zn 90%"}, {"frequency_cm-1": 88, "symmetry": "Eu", "allowed_in": "infrared", "gruneisen_parameter": 1.3, "slope_cm-1_per_GPa": 3.8, "kinetic_energy_and_motion": "Zn 92%"}, {"frequency_cm-1": 93, "symmetry": "B1g", "allowed_in": "Raman", "gruneisen_parameter": 1.3, "slope_cm-1_per_GPa": 4.3, "kinetic_energy_and_motion": "Zn 86%"}, {"frequency_cm-1": 94, "symmetry": "Eg", "allowed_in": "Raman", "gruneisen_parameter": 1.6, "slope_cm-1_per_GPa": 5.3, "kinetic_energy_and_motion": "Zn 97%"}, {"frequency_cm-1": 98, "symmetry": "Eu", "allowed_in": "infrared", "gruneisen_parameter": 1.7, "slope_cm-1_per_GPa": 5.8, "kinetic_energy_and_motion": "Ca 98%"}, {"frequency_cm-1": 103, "symmetry": "A2u", "allowed_in": "infrared", "gruneisen_parameter": 0.8, "slope_cm-1_per_GPa": 3.0, "kinetic_energy_and_motion": "Zn 58%, Ca 42%"}, {"frequency_cm-1": 105, "symmetry": "Eg", "allowed_in": "Raman", "gruneisen_parameter": 1.3, "slope_cm-1_per_GPa": 4.7, "kinetic_energy_and_motion": "Ca 92%"}, {"frequency_cm-1": 107, "symmetry": "A2g", "allowed_in": "neither Raman nor infrared", "gruneisen_parameter": 1.2, "slope_cm-1_per_GPa": 4.5, "kinetic_energy_and_motion": "Zn 98%"}, {"frequency_cm-1": 119, "symmetry": "Eu", "allowed_in": "infrared", "gruneisen_parameter": 1.2, "slope_cm-1_per_GPa": 5.0, "kinetic_energy_and_motion": "Ca 88%"}, {"frequency_cm-1": 119, "symmetry": "B2u", "allowed_in": "neither Raman nor infrared", "gruneisen_parameter": 1.1, "slope_cm-1_per_GPa": 4.5, "kinetic_energy_and_motion": "Ca 100%"}, {"frequency_cm-1": 122, "symmetry": "B1g", "allowed_in": "Raman", "gruneisen_parameter": 1.4, "slope_cm-1_per_GPa": 5.8, "kinetic_energy_and_motion": "Ca 86%"}, {"frequency_cm-1": 124, "symmetry": "A1g", "allowed_in": "Raman", "gruneisen_parameter": 0.9, "slope_cm-1_per_GPa": 3.7, "kinetic_energy_and_motion": "Ca 82%, Zn 18%"}, {"frequency_cm-1": 127, "symmetry": "B2g", "allowed_in": "Raman", "gruneisen_parameter": 0.7, "slope_cm-1_per_GPa": 3.1, "kinetic_energy_and_motion": "Ca 85%"}, {"frequency_cm-1": 129, "symmetry": "Eu", "allowed_in": "infrared", "gruneisen_parameter": 1.7, "slope_cm-1_per_GPa": 7.6, "kinetic_energy_and_motion": "Ca 64%, Zn 36%"}, {"frequency_cm-1": 136, "symmetry": "B1u", "allowed_in": "neither Raman nor infrared", "gruneisen_parameter": 1.5, "slope_cm-1_per_GPa": 7.2, "kinetic_energy_and_motion": "Ca 90%"}, {"frequency_cm-1": 138, "symmetry": "A2u", "allowed_in": "infrared", "gruneisen_parameter": 1.4, "slope_cm-1_per_GPa": 6.8, "kinetic_energy_and_motion": "Ca 85%"}, {"frequency_cm-1": 139, "symmetry": "A2g", "allowed_in": "neither Raman nor infrared", "gruneisen_parameter": 1.4, "slope_cm-1_per_GPa": 6.7, "kinetic_energy_and_motion": "Ca 92%"}, {"frequency_cm-1": 141, "symmetry": "Eg", "allowed_in": "Raman", "gruneisen_parameter": 1.3, "slope_cm-1_per_GPa": 6.2, "kinetic_energy_and_motion": "Ca 96%"}, {"frequency_cm-1": 155, "symmetry": "A1g", "allowed_in": "Raman", "gruneisen_parameter": 1.6, "slope_cm-1_per_GPa": 8.4, "kinetic_energy_and_motion": "Ca 68%, Zn 32%"}, {"frequency_cm-1": 156, "symmetry": "A2u", "allowed_in": "infrared", "gruneisen_parameter": 0.9, "slope_cm-1_per_GPa": 4.7, "kinetic_energy_and_motion": "Ca 91%"}, {"frequency_cm-1": 158, "symmetry": "B2g", "allowed_in": "Raman", "gruneisen_parameter": 1.1, "slope_cm-1_per_GPa": 5.8, "kinetic_energy_and_motion": "Zn 59%, Ca 41%"}, {"frequency_cm-1": 161, "symmetry": "B1u", "allowed_in": "neither Raman nor infrared", "gruneisen_parameter": 1.5, "slope_cm-1_per_GPa": 8.5, "kinetic_energy_and_motion": "Ca 94%"}, {"frequency_cm-1": 168, "symmetry": "A1u", "allowed_in": "neither Raman nor infrared", "gruneisen_parameter": 1.2, "slope_cm-1_per_GPa": 7.0, "kinetic_energy_and_motion": "Ca 100%"}, {"frequency_cm-1": 170, "symmetry": "Eg", "allowed_in": "Raman", "gruneisen_parameter": 1.48, "slope_cm-1_per_GPa": 8.7, "kinetic_energy_and_motion": "Ca 99%"}, {"frequency_cm-1": 173, "symmetry": "Eu", "allowed_in": "infrared", "gruneisen_parameter": 1.28, "slope_cm-1_per_GPa": 7.6, "kinetic_energy_and_motion": "Ca 92%"}, {"frequency_cm-1": 176, "symmetry": "A1g", "allowed_in": "Raman", "gruneisen_parameter": 1.43, "slope_cm-1_per_GPa": 8.7, "kinetic_energy_and_motion": "Ca 50%, Zn 50%"}, {"frequency_cm-1": 180, "symmetry": "Eu", "allowed_in": "infrared", "gruneisen_parameter": 1.3, "slope_cm-1_per_GPa": 8.1, "kinetic_energy_and_motion": "Ca 92%"}, {"frequency_cm-1": 182, "symmetry": "B2g", "allowed_in": "Raman", "gruneisen_parameter": 1.5, "slope_cm-1_per_GPa": 9.4, "kinetic_energy_and_motion": "Ca 74%, Zn 26%"}], "bulk_modulus_GPa": 29, "percent_change_of_axes_for_1_percent_of_volume": {"a": 0.28, "c": 0.44}}, "ground_state": {"method": "r²SCAN", "program": "dft", "energy_above_hull_meV_per_atom": 0, "magnetic_order": "ferromagnetic", "kind_of_order_is_decided_in_this_method": false}, "notes_on_the_results": {"notes": ["If it's really a metal, free electrons largely hide the infrared lines.", "Its harmonic spectrum, by frozen waves, has a mode of 34i cm⁻¹ at the zone-boundary point q = (0, 0, 1), so the crystal may distort at 0 K, and all of this is for the undistorted structure. r²SCAN can invent an imaginary mode in a magnetic metal: in our test it gave a stable ferromagnet (hcp Co) a large one, in two programs.", "The remaining notes are on the crystal's structure and ground state.", "DFT often gives a metal weak moments that the real one lacks, so this one's may not be real."]}, "run_times": {"this_property": ["r²SCAN relaxation in a fixed cell, 7 runs (16 atoms, 200 k-points, spin-polarised): from 35 s (1 step) to 79 s (3 steps) on 16 vCPUs (AMD EPYC), summing to 6.4 min.", "r²SCAN finite-difference Γ-point phonons with their ground state, 3 runs (16 atoms, 200 k-points, spin-polarised): 19 to 31 min each on 16 vCPUs (Intel Xeon), summing to 74 min.", "Together these used 22 vCPU-hours."]}}